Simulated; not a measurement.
{"formula": "BiAsO3", "space_group": "P2_1/c", "property": "relaxed structure and formation energy", "method": {"name": "r²SCAN", "program": "dft", "known_error": "On oxides and halides in our tests, it missed measured formation enthalpies by 0.07 eV per atom and volumes by 1% on average. Its competing phases and elements may have used any of our builds. Put on one zero, their energies agreed within 0.13 meV per atom in nine of ten, but about one magnetic run in fifty ended in another state."}, "notes": ["A learned potential took the relaxation's first steps, and DFT finished it. No distortion of lower symmetry was looked for, except any that an order of spins or orbitals brings, so the crystal may be unstable against one.", "The values with spin–orbit coupling rest on a further run, with no atom moved. All the others leave it out. In our tests on four compounds of Pb, formation energies lay 0.12 eV per atom below measured enthalpies on average without the coupling, and 0.03 below with it.", "The hull is built from a list of measured and predicted phases of these elements, in the same method. Most of those were relaxed by a learned potential and then loosely by DFT, which in a few left the potential's cell as it was.", "Without spin–orbit coupling, which lowers free atoms of Tl, Pb, Bi and Po, the cohesive energy is too high.", "A label such as O1 counts that element's sites, in the structure's order.", "The formation energy is relative to rhombohedral Bi, black As (not its usual form) and O₂ molecules.", "With spin–orbit coupling a gap in r²SCAN is usually too narrow, so it needn't be nearer the real one than the gap without."], "structure": {"cell": {"a": 6.751, "b": 7.445, "c": 7.624, "beta": 122.77}, "sites": [["Bi", "4e", 0.2151, 0.2107, 0.325], ["As", "4e", 0.2718, 0.6234, 0.1522], ["O", "4e", 0.0274, 0.7299, 0.5681], ["O", "4e", 0.2125, 0.0024, 0.8157], ["O", "4e", 0.4885, 0.2582, 0.1727]], "relaxed_in": "r²SCAN", "before_relaxation": {"source": "a calculated one from the Alexandria database", "space_group": "P2_1/c", "cell": {"a": 6.715, "b": 7.661, "c": 7.567, "beta": 121.31}, "sites": [["Bi", "4e", 0.1991, 0.2135, 0.3067], ["As", "4e", 0.28, 0.6184, 0.1431], ["O", "4e", 0.0444, 0.7247, 0.5632], ["O", "4e", 0.1943, 0.0013, 0.7986], ["O", "4e", 0.4706, 0.2417, 0.1738]]}}, "values": {"formation_energy_eV_per_atom": -1.291, "energy_above_hull_meV_per_atom": 52, "cohesive_energy_eV_per_atom": 4.03, "band_gap_eV": 2.69, "gap_is_direct": false, "least_direct_gap_eV": 2.85, "density_g_per_cm3": 6.84, "volume_Å3_per_atom": 16.11, "magnetic_order": "none", "formation_energy_with_spin_orbit_eV_per_atom": -1.198, "band_gap_with_spin_orbit_eV": 2.41, "least_direct_gap_with_spin_orbit_eV": 2.47, "dimensions_of_bonding": 3, "is_polar": false, "nearest_neighbours_Å": {"As–O": 1.75, "Bi–O": 2.14}, "neighbours": {"Bi": "6 O at 2.14 to 2.94 Å", "As": "3 O (1 at 1.75, 1 at 1.77 and 1 at 1.78 Å) [AsO₃ trigonal pyramid]", "O1": "1 As at 1.78 Å and 2 Bi at 2.23 and 2.52 Å", "O2": "1 As at 1.77 Å and 2 Bi at 2.14 and 2.94 Å", "O3": "1 As at 1.75 Å and 2 Bi at 2.28 and 2.68 Å"}, "shortest_distances_of_other_pairs_Å": {"Bi–Bi": 3.86}, "lowest_mixture_of_other_formulas": [{"formula": "BiAsO4", "space_group": "I4_1/a", "share_of_atoms": 0.676, "formation_energy_eV_per_atom": -1.43, "structure_is_from": "the Materials Project"}, {"formula": "Bi24O33(AsO4)2", "space_group": "P222", "share_of_atoms": 0.244, "formation_energy_eV_per_atom": -1.328, "structure_is_by_analogy": true}, {"formula": "As", "share_of_atoms": 0.08}], "energy_above_that_mixture_meV_per_atom": 0}, "notes_on_the_results": {"notes": ["Through its 6 O, Bi shares edges with 2 Bi and 1 As, and corners with 2 Bi (Bi–O–Bi 123°) and 4 As. Through its 3 O, As shares an edge with 1 Bi, and corners with 4 Bi.", "The crystal lies 52 meV per atom above another structure of this formula, one built by analogy with a form of SbAsO₃, in space group P2_1/c too but with its atoms arranged differently. That structure has a formation energy of −1.344 eV per atom and 15.6 Å³ per atom, and is listed with 20 atoms in its primitive cell. On its own mesh of k-points, that structure's gap is 3.2 eV in r²SCAN.", "No moments survive from a start with parallel spins.", "The band gap is indirect, from a point near k = (0.33, 0, 0) to a point near k = (0, 0.2, 0). The least direct gap lies at Γ. Here k is in the reciprocal axes of the conventional cell.", "Without spin–orbit coupling, a wide gap in r²SCAN of an oxide of Bi is typically within about 10% of the measured edge of absorption."]}, "run_times": {"relaxation_and_ground_state": ["The learned potential PET-MAD, first guess at the structure, which DFT may not use (20 atoms): 17 s on 4 vCPUs (AMD EPYC).", "r²SCAN single point, 2 runs (20 atoms): 8 s (3×3×3 k-mesh) and 24 s (36 k-points, spin-polarised) on 4 vCPUs (AMD EPYC).", "r²SCAN single point (20 atoms, 120 k-points): 11 s on 16 vCPUs (AMD EPYC).", "r²SCAN relaxation (20 atoms, 36 k-points, 10 steps): 13 s on 16 vCPUs (AMD EPYC).", "r²SCAN single point with band energies, 2 runs (20 atoms, 36 k-points): 9 s (bands at 41 k-points) and 18 s (bands at 86 k-points) on 16 vCPUs (AMD EPYC).", "r²SCAN single point with band energies (20 atoms, 36 k-points, bands at 10 k-points): 15 s on 4 vCPUs (AMD EPYC).", "r²SCAN+SOC single point with band energies, 2 runs (20 atoms, 3×3×3 k-mesh): 16 s (bands at 12 k-points) and 21 s (with a search for the band edges over many further k-points) on 16 vCPUs (AMD EPYC).", "Together these used 28 vCPU-minutes."]}}